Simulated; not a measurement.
{"formula": "Ga2AlSb3", "space_group": "I-4m2", "property": "point defect", "of": {"defect": "Ga vacancy"}, "method": {"name": "HSE06 supercell at one k-point, with the atoms held where r²SCAN+rVV10 left them after a search in PBEsol, and corrected for its size", "program": "VASP 6.6.1, with our DFT code for the band gap and the permittivities, our DFT code for the step to the valence-band top, and pydefect 0.10.1 for the correction", "known_error": "This sort of defect wasn't checked systematically, but donors' levels deeper than 0.1 eV were 0.3 eV from measured ones on average, and anion vacancies' 0.5 eV. Any check of this hybrid's levels against measurement, here or in the notes, used r²SCAN's step from the supercell's highest filled level to the valence-band top. None was repeated with the hybrid's own step, which is used here. That step is calculated in our DFT code, and is taken to be the same in VASP."}, "notes": ["Charges from +1 to −3 were calculated, in a supercell of 54 atoms whose images lie 13.0 Å apart. There, at one mean-value k-point, away from Γ, VASP relaxed 24 defect structures with PBEsol, and then, with r²SCAN+rVV10, the best at each charge that the defect held. A relaxation stops, often at its first step in the second functional, once it is predicted to gain under 4 meV more in the first or 8 meV in the second, and that gain is counted. One that runs out of steps may have up to 50 meV left. The size correction (after Kumagai and Oba) uses a static permittivity of 14.3 to 14.4 by axis.", "At a charge of −1 or above, the vacancy's holes can bond the anions around it in many ways. So further starting structures brought those anions together, or moved one towards the empty site. The most promising new structures, if any, were also relaxed in r²SCAN+rVV10, and count where it finds them clearly lower. A still lower one isn't ruled out.", "The remaining notes are on the crystal's structure and ground state.", "Without spin–orbit coupling, a narrow gap in r²SCAN+rVV10 of a compound of Sb, Te, Hg or Tl can be too wide as well as too narrow.", "With spin–orbit coupling a gap in r²SCAN+rVV10 is usually too narrow, so it needn't be nearer the real one than the gap without."], "caution": "Some of these results are doubtful; see the notes after them.", "structure": {"cell": {"a": 4.329, "c": 18.37}, "sites": [["Ga", "4e", 0, 0, 0.3328], ["Al", "2a", 0, 0, 0], ["Sb", "2c", 0, 0.5, 0.25], ["Sb", "4f", 0, 0.5, 0.584]], "relaxed_in": "r²SCAN+rVV10", "starting_structure": "a guess, made by putting other elements into another crystal's structure, and relaxing or resizing it with learned potentials"}, "values": {"host_band_gap_eV": 1.18, "stable_charges": [0, -1, -2, -3], "transition_levels": [{"charges": "0/-1", "above_valence_band_eV": null, "below_conduction_band_eV": null}, {"charges": "-1/-2", "above_valence_band_eV": null, "below_conduction_band_eV": null}, {"charges": "-2/-3", "above_valence_band_eV": 0.79, "below_conduction_band_eV": 0.39}]}, "ground_state": {"method": "r²SCAN+rVV10", "program": "our DFT code", "energy_above_hull_meV_per_atom": 3, "magnetic_order": "none"}, "notes_on_the_results": {"notes": ["VASP then ran HSE06 on four of the defect's structures and on the perfect cell, with the atoms held. Those are the states that were stable in r²SCAN or might become so, and the hybrid hasn't tested any other charge. The valence-band top is the perfect cell's highest level, moved by HSE06's own step from its k-point to the true top, and the gap of 1.2 eV is HSE06's by our DFT code. These values leave out spin–orbit coupling, which narrows the ground state's gap by 0.21 eV. The step from the perfect cell's highest filled level to the valence-band top is 0.18 eV, by two HSE06 runs in our DFT code on r²SCAN+rVV10's structures: the perfect supercell at its one k-point, and the crystal's own cell on a k-mesh. Having only one k-point shifts that level, usually downwards through the exact exchange, and counting the step from it cancels that error.", "A carrier is widely spread in the hybrid. In so small a cell its exchange with itself and the size correction then make its level too deep, so that isn't settled. In our tests such acceptors came out 0.15 to 0.35 eV deeper than measured.", "A hybrid can put a charge's structures and spins in another order than r²SCAN+rVV10 does, and tends to favour bonds between anions. So any other one that r²SCAN+rVV10 had relaxed was to be repeated too, if by r²SCAN+rVV10's differences of energy it would come within 0.2 eV of being stable in HSE06, or within 0.8 eV where it has more such bonds than r²SCAN+rVV10's choice. None came so near.", "As the Fermi level rises through the gap, the defect's charge goes from 0 to −1, then −2, then −3. (0/−1) is shallow: no deeper state of its hole was found, and a hydrogen-like model with a calculated band mass of 0.27 free-electron masses binds it by roughly 0.018 eV. (−1/−2) isn't settled, and came out 0.45 eV above the valence-band top and 0.73 eV below the conduction-band bottom. (−2/−3) lies 0.79 eV above the valence-band top and 0.39 eV below the conduction-band bottom. No positive state was found to be stable in the gap (though the crossing (+1/−1) lies only 0.02 eV inside the valence band).", "Counting from the valence-band top, the study from r²SCAN+rVV10's energies, in the same gap, has (0/−1) shallow, about 0.018 eV from the valence-band top by a hydrogen-like model; (−1/−2) at 0.39 eV; (−2/−3) at 0.67 eV.", "At a charge of −3, its 4 nearest Sb (at first 2.65 Å away) move by 0.2 to 0.5 Å inwards. At a charge of −2, with one unpaired electron and 47% of the atoms' spin on two Sb, its 4 nearest Sb (at first 2.65 Å away) move by 0.2 to 0.5 Å inwards. At a charge of −1, its 4 nearest Sb (at first 2.65 Å away) move by 0.1 to 0.5 Å inwards.", "At a charge of −1 and −2 a carrier has a wide orbital, which in so small a cell gains up to 0.08 eV too much by exchange with itself, so it may be bound that much less."]}, "run_times": {"this_property": ["Our DFT code, r²SCAN single point, 2 runs (6 atoms): 6 s (64 k-points) and 9 s (243 k-points) on 4 vCPUs (AMD EPYC).", "Our DFT code, r²SCAN single point with band energies, 3 runs (6 atoms, 147 k-points): from 7 s (bands at 4 k-points) to 14 s (bands at 92 k-points) on 4 vCPUs (AMD EPYC), summing to 29 s.", "Our DFT code, HSE06 single point with band energies (6 atoms, 147 k-points, bands at 3 k-points): 72 s on 16 vCPUs (AMD EPYC).", "Our DFT code, r²SCAN DFPT Γ-point phonons, permittivity and Born charges with their ground state (6 atoms, 147 k-points, 1,176-point k-mesh for the density and further k-points of its own for the field's response): 53 s on 16 vCPUs (AMD EPYC).", "pydefect, finite-size charge corrections, 31 runs: 2 to 3 s each on 4 vCPUs, summing to 63 s.", "Our DFT code, HSE06 single point of the perfect supercell for the step to the valence-band top (54 atoms, 1 k-point): 27 s on 16 vCPUs (Intel Xeon).", "Our DFT code, HSE06 single point with band edges for the step to the valence-band top (6 atoms, 108 k-points): 19 s on 16 vCPUs (Intel Xeon).", "Its runs, timed or not, include those on the perfect crystal, and the semilocal search for the defect's structures."]}}